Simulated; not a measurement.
{"formula": "Ti2Pd2Au", "space_group": "Cmcm", "property": "Mössbauer parameters", "of": {"nucleus": "197Au"}, "method": {"name": "r²SCAN", "program": "dft", "known_error": "Those of linear gold(I) were 11 to 38% too small, and those of square-planar gold(III) up to 1.9 mm/s off, most of all where the measured one is near zero."}, "notes": ["Spin–orbit coupling is left out, which can move the gradients at and beside Au. In our tests it moved some heavy elements' by next to nothing, and Bi's in Bi₂Se₃ by over half.", "The line was fitted to shifts from −1.47 to +2.45 mm/s, so one outside that range may be further off."], "structure": {"cell": {"a": 14.371, "b": 4.744, "c": 4.662}, "sites": [["Ti", "8g", 0.1121, 0.2273, 0.25], ["Pd", "8g", 0.196, 0.7172, 0.25], ["Au", "4c", 0, 0.7037, 0.25]], "relaxed_in": "r²SCAN", "starting_structure": "a calculated one, made by putting other elements into a structure from the Materials Project or the Crystallography Open Database and relaxing it with the learned potential PET-OMat"}, "values": {"sites": {"Au": {"isomer_shift_mm_per_s": null, "quadrupole_splitting_mm_per_s": -1.52, "Vzz_1e21_V_per_m2": -14.3, "asymmetry": 0.1, "Vzz_axis": "along a (towards a neighbouring Pd)"}}}, "ground_state": {"method": "r²SCAN", "program": "dft", "energy_above_hull_meV_per_atom": 24, "magnetic_order": "none"}, "notes_on_the_results": {"notes": ["The parameters are for atoms at rest. Velocities are for the γ ray of 77.3 keV. The splitting has the sign of eQVzz, for the ground level's tabulated quadrupole moment Q of +547 mb (Stone, IAEA, INDC(NDS)-0833, 2021).", "At Au the isomer shift comes out as +4.65 mm/s.", "By Löwdin's projections in the DFT code, Au's d orbitals hold 9.55 electrons, and dxy + dx²−y² − (dxz + dyz)/2 − dz² is 0.00, with z along the axis of Vzz. These counts move charge from anions to cations, so they compare only between sites with like neighbours, and to about 0.03 electron. A positive imbalance makes Vzz more positive, but uneven p orbitals, which aren't counted, often outweigh it.", "The isomer shift is against a source in Pt, from the density at the nucleus by a straight line that is fitted to the measured shifts of 12 sites. It misses those by nearly a fifth of their range, so the shift isn't given as a value."]}, "run_times": {"this_property": ["r²SCAN single point with electric field gradients (10 atoms, 2,496 k-points): 2.1 min on 4 vCPUs (Intel Xeon).", "r²SCAN single point with electric field gradients on a coarser k-mesh as a check (10 atoms, 1,200 k-points): 1.7 min on 4 vCPUs (Intel Xeon).", "r²SCAN single point (10 atoms, 576 k-points): 41 s on 4 vCPUs (AMD EPYC).", "Together these used 18 vCPU-minutes."]}}